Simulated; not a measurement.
{"formula": "Rb3KVCl6", "space_group": "R-3c", "property": "orbital make-up of the electronic states", "method": {"name": "r²SCAN+U+rVV10 (U = 1 eV on V), with Löwdin's projections of the states", "program": "our DFT code", "known_error": "In our tests on eleven compounds of Cr to Ni, VASP's U, which acts on other orbitals than our DFT code's, gave the d states 1 to 9 points more of the valence edge, in one made the lowest empty state another band's, and moved the d states' centre up by up to 0.4 eV and the anion's p down by up to 0.6 in the five where those were compared, while another choice of orbitals often changes a share by 10 to 60% of itself."}, "notes": ["Our DFT code projects the states on free atoms' orbitals, made orthogonal by Löwdin's method, and our own script averages over energy, so counts and shares are approximate.", "A shell's centre is the mean energy of the middle 80% of its filled states, over all its element's atoms, and its marks are the means around their 10% and 90% points. Its count includes its share of the bonds, so a formally empty shell has one too.", "Energies are from the valence-band top, and states are counted down to −17 eV. A shell may have gaps between its marks, so its centre is a mean and needn't be a level. Weight in a distant band can pull a mark far out, and the centre too.", "The U lowers the filled states of the shell that it acts on and raises the empty ones, so these figures depend on its size.", "The shares of the highest filled and the lowest empty state are means over any states that are degenerate with them. Those within 0.3 eV can differ, since a flatter band nearby can outweigh that state.", "The rest of the states lies in shells that aren't named, such as most elements' outer s, or in no orbital, as between the atoms. At the lowest empty state it is so large that the named shells are a poor description. Most metals' empty p shells aren't projected on, so their neighbours' counts and shares take in part of that weight.", "These states are calculated without spin–orbit coupling, which would split Rb 4p.", "The remaining notes are on the crystal's structure and ground state.", "In our tests on five chlorides and bromides, the gap in r²SCAN with a U was up to 1.5 eV too narrow.", "r²SCAN+U+rVV10 can choose the wrong magnetic order, or give one to a crystal that really has none."], "caution": "The crystal's structure or ground state is in some doubt; see the notes after the results.", "structure": {"cell": {"a": 12.23, "c": 14.894}, "sites": [["Rb", "18e", 0.3709, 0, 0.25], ["K", "6a", 0, 0, 0.25], ["V", "6b", 0, 0, 0], ["Cl", "36f", 0.0241, 0.1789, 0.4006]], "relaxed_in": "r²SCAN+U+rVV10 (U = 1 eV on V)", "starting_structure": "a guess, made by putting other elements into another crystal's structure, and relaxing or resizing it with learned potentials"}, "values": {"filled_shells": {"Rb 4p": {"electrons_per_atom": 6.0, "centre_eV": -10.51, "lower_mark_eV": -10.6, "upper_mark_eV": -10.4}, "K 3p": {"electrons_per_atom": 6.0, "centre_eV": -13.24, "lower_mark_eV": -13.3, "upper_mark_eV": -13.2}, "V 3d": {"electrons_per_atom": 3.6, "centre_eV": -0.78, "lower_mark_eV": -3.7, "upper_mark_eV": 0.0}, "Cl 3p": {"electrons_per_atom": 5.7, "centre_eV": -3.12, "lower_mark_eV": -4.0, "upper_mark_eV": -2.4}}, "shares_within_0.3_eV_of_the_valence_band_top_percent": {"V 3d": 87, "Cl 3p": 12, "the rest": 2}, "shares_within_0.3_eV_of_the_conduction_band_bottom_percent": {"V 3d": 76, "Cl 3p": 11, "the rest": 13}, "shares_of_the_highest_filled_state_percent": {"V 3d": 87, "Cl 3p": 12, "the rest": 1}, "shares_of_the_lowest_empty_state_percent": {"the rest": 99}}, "ground_state": {"method": "r²SCAN+U+rVV10", "program": "our DFT code", "energy_above_hull_meV_per_atom": 0, "magnetic_order": "antiferromagnetic", "kind_of_order_is_decided_in_this_method": false}, "notes_on_the_results": {"notes": ["The highest energy at which Rb 4p holds most of the states is −10.39 eV, and the next band begins 5.60 eV above that. The highest energy at which K 3p holds most of the states is −13.14 eV, and the next band begins 2.50 eV above that.", "The remaining notes are on the crystal's structure and ground state.", "The magnetic order is undecided, since the lowest states are too close to rank with confidence. The spins lie 7.4 Å or more apart and hardly couple, so they would be paramagnetic at all but the lowest temperatures.", "The gap depends on the order: in r²SCAN+U+rVV10 and on the same k-points, another state, with a net moment of 3.0 μB per formula unit, has a gap that is 0.07 eV narrower."]}, "run_times": {"this_property": ["Our DFT code, r²SCAN+U+rVV10 single point with density of states (22 atoms, 3×3×3 k-mesh, 7×7×7 k-mesh for the density of states, spin-polarised): 1.7 min on 16 vCPUs (Intel Xeon)."]}}